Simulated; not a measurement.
{"formula": "Sr7Zr(BO3)6", "space_group": "R-3", "property": "band gap under pressure", "method": {"name": "r²SCAN, from cells of slightly less and more volume with the shape and atoms relaxed, at 0 K", "program": "dft", "known_error": "In our tests of r²SCAN on nine mostly stiff crystals without moments, the gap's dE/d ln V was on average 1.0 eV from the measured one and its dE/dP 7 meV per GPa, though a soft crystal's error per GPa can be many times that."}, "notes": ["The remaining notes are on the crystal's structure and ground state.", "The gap in r²SCAN is typically 20 to 30% too narrow, by our tests."], "caution": "Some of these results are doubtful; see the notes after them.", "structure": {"cell": {"a": 12.511, "c": 9.448}, "sites": [["Sr", "3a", 0, 0, 0], ["Sr", "18f", 0.0415, 0.4618, 0.3177], ["Zr", "3b", 0, 0, 0.5], ["B", "18f", 0.055, 0.1997, 0.2426], ["O", "18f", 0.0093, 0.7441, 0.7973], ["O", "18f", 0.0423, 0.1575, 0.3837], ["O", "18f", 0.0501, 0.8678, 0.1564]], "relaxed_in": "r²SCAN", "starting_structure": "a calculated one from the Materials Cloud three-dimensional crystals database, as copied in the data set Massive Atomic Diversity"}, "values": {"gap_slope_with_pressure_meV_per_GPa": null, "gap_slope_with_log_volume_eV": null, "least_direct_gap_slope_with_log_volume_eV": null, "hydrostatic_bulk_modulus_GPa": 45.0}, "ground_state": {"method": "r²SCAN", "program": "dft", "energy_above_hull_meV_per_atom": 0, "band_gap_eV": 4.68, "magnetic_order": "none"}, "notes_on_the_results": {"notes": ["With 2% less and more volume (steps of 0.02 in ln V), and the shape and atoms relaxed, the pressure changes by +0.80 and −1.00 GPa, which is a bulk modulus of 45.0 GPa. Each 1% of volume changes a by 0.36% and c by 0.28%.", "The r²SCAN gap changes by +43 meV when squeezed and by −29 meV when stretched. Those make no single slope. The squeezed side alone gives a dE/d ln V of −2.16 eV and the stretched side −1.46, and neither counts as a result.", "The least direct gap changes by +37 meV when squeezed and by −25 meV when stretched. Those make no single slope. The squeezed side alone gives a dE/d ln V of −1.85 eV and the stretched side −1.25, and neither counts as a result."]}, "run_times": {"this_property": ["r²SCAN relaxation in a fixed cell, 7 runs (32 atoms, 100 k-points): from 17 s (4 steps) to 31 s (6 steps) on 16 vCPUs (AMD EPYC), summing to 2.8 min.", "r²SCAN single point with band energies, 3 runs (32 atoms, 3×3×3 k-mesh, bands at 30 k-points): 10 to 15 s each on 16 vCPUs (AMD EPYC), summing to 37 s.", "Together these used 55 vCPU-minutes."]}}